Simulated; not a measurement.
{"what": "The passage of one Ru atom through monolayer 1H-WSe₂ with no defect.", "series": ["Metals through monolayer 1H-WSe₂ with no defect (the metal changes)", "Ru through monolayer 1H-WSe₂ with no defect, under biaxial tension (the strain changes)", "Ru through openings in monolayer 1H-WSe₂ (the opening changes)", "Ru through sheets with no defect (the sheet changes)"], "method": "Plane-wave PAW DFT in our DFT code, with a smooth cutoff about 450 eV, Gaussian smearing of 0.01 eV, a dipole correction and a search for lower electronic states at each minimum and top. Structures, and every value that names no other method, are from r²SCAN+rVV10 on Γ alone, at its own lattice constant. The values of HSE06+rVV10, rev-vdW-DF2, RPBE are single points at those structures, and not their own minima or saddles. HSE06's rVV10 has our DFT code's own fitted damping. RPBE has no dispersion. Each value under energies includes the change that r²SCAN+rVV10 gave on a Γ-centred 3×3 k-mesh. The periodic cell is neutral, with one guest, and the sheet free-standing, with no substrate, metal film or field. Energies are static, with no zero-point or thermal terms, and with collinear spin and no spin–orbit coupling.", "search": "The learned potential PET-MAD-S 1.6 proposed the structures: it dropped the atom on up to ten spots of each face (or of one, where they're alike) and put it at 16 random places in the sheet, all within 2.5 Å of the cell's middle, and relaxed 12 ways through, of which 1 had its minima relaxed in DFT. The minima and tops given here were then relaxed in r²SCAN+rVV10, with every atom free and the cell fixed, the tops by a climbing elastic band. The atom was also dropped on any of the usual sites that those lacked in r²SCAN+rVV10 itself. The path is the lowest over all those hops, which may be joined through copies by symmetry. Hops that looked far lower than the highest weren't climbed. No path was tried on which the atom stays behind in place of one of the sheet's, so a lower route may exist.", "lab_check": "The barriers are unchecked, as we found no measured one for a metal's passage through a known opening. Against related measurements, mostly on supported sheets or bulk crystals, r²SCAN+rVV10 missed two of our marks. Taking a top under the free atom's energy plus 0.3 eV as passable, it gave 4 of 5 reported outcomes (3 of them inferred with DFT's help), but not the only one that was blocked, Au at bilayer silica. For K on graphene it gave a binding 46% (0.46 eV) stronger, and a height just over 7% lower, than those on graphite, against marks of 25% and 7%. It met our marks on 6 bond lengths in graphene's holes (1.2% off on average; 4 are EXAFS fits of N-doped carbon powders) and on adatoms' sites and magnetism (5 of 6 right, but not Co's site).", "known_errors": "The search can miss a lower path or minimum. A second one, with other random starts and twice the effort, moved 5 of 58 random cases' barriers by over 0.1 eV: one down by 0.4 eV (53%), and four up by 8 to 14%. Another learned potential led DFT to a barrier over 0.1 eV lower in 2 of 27 (by 4 to 5%), and to such a deeper minimum in 1 of 28 (by 7% of its binding). Cells about twice as large moved 10 barriers by 0.05 eV on average (1.5% of their mean, but 45% of the smallest), and their binding energies by up to 7%, though the cases that depend most on the k-mesh weren't among them. In 4 cases VASP, on the same structures, differed by up to 0.02 eV in the barrier (at most 8%) and up to 0.13 eV in the binding energy (29% of that one).", "definitions": "A minimum counts if the guest has pulled none of the sheet's atoms from its place, or else only where no other was found. A landing is the lowest such one that an atom dropped from that side relaxed into, which can lie within the sheet, or at which the proposed paths stopped at over 2.2 Å from the middle on that side, if the way from there has the same top. A barrier is the path's top over that landing, so it leaves out the energy to get away again afterwards. The binding energy is the free atom's and the empty sheet's, less that of the deepest minimum that counts, which needn't lie on the path. A height is over the sheet's middle plane, as that lies about the atom. The solid metal is hcp Ru.", "empty_sheet": {"cell": "W27Se54", "unstrained_lattice_constant_A": 3.299, "faces_are_alike": true, "widest_straight_channel_radius_to_the_nuclei_A": 1.9, "cell_moment_muB": {"r²SCAN+rVV10": 0.0, "HSE06+rVV10": 0.0, "rev-vdW-DF2": 0.0, "RPBE": 0.0}, "highest_filled_and_lowest_empty_level_from_the_upper_vacuum_eV": {"r²SCAN+rVV10": [-5.34, -3.64], "HSE06+rVV10": [-5.56, -3.5]}}, "free_atom_moment_muB": {"r²SCAN+rVV10": 4.0, "HSE06+rVV10": 4.0, "rev-vdW-DF2": 4.0, "RPBE": 4.0}, "outcome": "In r²SCAN+rVV10 the cell's moment is 2 μB at the upper landing and 0 at the top, so the barrier assumes that the spin changes freely on the way.", "energies": {"barrier_from_above_eV": {"r²SCAN+rVV10": 1.59, "HSE06+rVV10": 1.77, "rev-vdW-DF2": 1.25, "RPBE": 1.63}, "binding_energy_eV": {"r²SCAN+rVV10": 2.18, "HSE06+rVV10": 1.95, "rev-vdW-DF2": 2.51, "RPBE": 1.6}, "top_over_the_free_atom_eV": {"r²SCAN+rVV10": -0.58, "HSE06+rVV10": -0.17, "rev-vdW-DF2": -1.26, "RPBE": 0.03}, "deepest_minimum_over_the_solid_metal_eV": {"r²SCAN+rVV10": 4.5}, "top_over_the_solid_metal_eV": {"r²SCAN+rVV10": 6.09}}, "agreement": {"barrier_from_above": "The 4 functionals span 0.52 eV (33% of r²SCAN+rVV10's value), and agree on the sign.", "binding_energy": "The 4 functionals span 0.91 eV (42% of r²SCAN+rVV10's value), and agree on the sign.", "top_over_the_free_atom": "The 4 functionals span 1.29 eV (222% of r²SCAN+rVV10's value), and differ in sign."}, "rates": {"about": "log₁₀ of the passages a second of an atom at the upper landing, by Arrhenius's law with an assumed, and not calculated, attempt frequency of 10¹³ per second. It leaves out getting away on the far side, and the atom's leaving by easier ways.", "at_100_C": {"r²SCAN+rVV10": -8.5, "HSE06+rVV10": -10.9, "rev-vdW-DF2": -3.9, "RPBE": -9.0, "spread_in_decades": 7.0}, "at_400_C": {"r²SCAN+rVV10": 1.1, "HSE06+rVV10": -0.3, "rev-vdW-DF2": 3.6, "RPBE": 0.8, "spread_in_decades": 3.9}}, "landing_from_above": {"height_A": 2.79, "nearest_neighbours_A": {"Se": [2.37, 2.37, 2.37], "W": [2.76]}, "guest_hirshfeld_moment_muB": 1.45, "guest_bader_charge_e": 0.2, "largest_move_of_a_sheet_atom_A": 0.21, "cell_moment_muB": {"r²SCAN+rVV10": 2.0, "HSE06+rVV10": 2.0, "rev-vdW-DF2": 2.0, "RPBE": 2.0}, "highest_filled_and_lowest_empty_level_from_the_upper_vacuum_eV": {"r²SCAN+rVV10": [-4.79, -3.89], "HSE06+rVV10": [-5.02, -3.56]}}, "top_of_the_path": {"height_A": 0.84, "nearest_neighbours_A": {"Se": [2.36, 2.38, 2.56, 2.82, 2.85], "W": [2.38, 2.69, 2.75]}, "guest_hirshfeld_moment_muB": 0.0, "guest_bader_charge_e": 0.05, "sheet_bonds_opened": ["Se–W from 2.53 to 3.30 Å", "Se–W from 2.53 to 4.29 Å"], "sheet_bonds_made": ["Se–W from 4.16 to 2.86 Å"], "largest_move_of_a_sheet_atom_A": 1.2, "cell_moment_muB": {"r²SCAN+rVV10": 0.0, "HSE06+rVV10": 0.0, "rev-vdW-DF2": 0.0, "RPBE": 0.0}, "highest_filled_and_lowest_empty_level_from_the_upper_vacuum_eV": {"r²SCAN+rVV10": [-5.03, -4.43], "HSE06+rVV10": [-5.3, -4.26]}, "energy_of_bending_the_sheet_alone_eV": 6.35}, "path": {"about": "From above to below, in r²SCAN+rVV10, without the finer mesh. Energies count from the landing from above, and the images' include the smearing's entropy.", "steps": [{"minimum_eV": 0.0, "height_A": 2.79, "nearest_neighbours_A": {"Se": [2.37, 2.37, 2.37], "W": [2.76]}}, {"hop": "climbed", "top_eV": 1.03, "images_height_A": [2.79, 2.51, 2.01, 1.57, 1.31], "images_eV": [0.0, 0.48, 1.03, 0.6, 0.26], "images_cell_moment_muB": [2.0, 2.0, 2.0, 0.0, 0.0]}, {"minimum_eV": 0.26, "height_A": 1.31, "nearest_neighbours_A": {"W": [2.18, 2.83, 2.83], "Se": [2.34, 2.34, 2.77]}}, {"hop": "climbed", "top_eV": 1.53, "images_height_A": [1.31, 1.0, 0.84, 0.85, 0.29, -0.0], "images_eV": [0.26, 1.13, 1.53, 1.37, 0.77, 0.33], "images_cell_moment_muB": [0, 0, 0, 0, 0, 0]}, {"minimum_eV": 0.33, "height_A": -0.0, "nearest_neighbours_A": {"W": [2.32, 2.64, 2.66], "Se": [2.4, 2.4, 2.56, 2.56]}}, {"hop": "a copy of another by symmetry", "top_eV": 1.53, "images_height_A": [0.0, -0.29, -0.85, -0.84, -1.0, -1.31], "images_eV": [0.33, 0.77, 1.37, 1.53, 1.13, 0.26], "images_cell_moment_muB": [0, 0, 0, 0, 0, 0]}, {"minimum_eV": 0.26, "height_A": -1.31, "nearest_neighbours_A": {"W": [2.18, 2.83, 2.83], "Se": [2.34, 2.34, 2.77]}}, {"hop": "a copy of another by symmetry", "top_eV": 1.03, "images_height_A": [-1.31, -1.57, -2.01, -2.51, -2.79], "images_eV": [0.26, 0.6, 1.03, 0.48, 0.0], "images_cell_moment_muB": [0.0, 0.0, 2.0, 2.0, 2.0]}, {"minimum_eV": 0.0, "height_A": -2.79, "nearest_neighbours_A": {"Se": [2.37, 2.37, 2.37], "W": [2.76]}}]}, "structures": {"about": "Cartesian positions in Å, from r²SCAN+rVV10, of the guest and of 24 of the sheet's atoms about its way.", "cell": [[14.846, 8.572, 0.0], [-14.846, 8.572, 0.0], [0.0, 0.0, 17.0]], "empty": ["W 3.30 1.90 0.00", "Se -3.30 3.81 1.67", "Se -3.30 3.81 -1.67", "W 0.00 1.90 0.00", "Se 1.65 0.95 1.67", "Se 1.65 0.95 -1.67", "W -1.65 4.76 0.00", "Se 0.00 3.81 1.67", "Se 0.00 3.81 -1.67", "W 1.65 4.76 0.00", "Se 3.30 3.81 1.67", "Se 3.30 3.81 -1.67", "W -1.65 -0.95 0.00", "Se 0.00 -1.90 1.67", "Se 0.00 -1.90 -1.67", "W 1.65 -0.95 0.00", "Se 3.30 -1.90 1.67", "Se -3.30 -1.90 1.67", "Se -3.30 -1.90 -1.67", "Se -4.95 0.95 1.67", "Se -4.95 0.95 -1.67", "W -3.30 1.90 0.00", "Se -1.65 0.95 1.67", "Se -1.65 0.95 -1.67"], "landing_from_above": ["Ru 0.00 1.90 2.90", "W 3.32 1.93 0.02", "Se -3.32 3.82 1.70", "Se -3.30 3.81 -1.66", "W 0.00 1.90 0.14", "Se 1.80 0.86 1.78", "Se 1.61 0.98 -1.57", "W -1.68 4.77 0.02", "Se 0.00 3.99 1.78", "Se 0.00 3.76 -1.57", "W 1.68 4.77 0.02", "Se 3.32 3.82 1.69", "Se 3.30 3.81 -1.66", "W -1.64 -0.98 0.02", "Se 0.00 -1.93 1.70", "Se 0.00 -1.90 -1.66", "W 1.64 -0.98 0.02", "Se 3.32 -1.94 1.66", "Se -3.32 -1.94 1.66", "Se -3.29 -1.89 -1.67", "Se -4.99 0.95 1.66", "Se -4.93 0.96 -1.67", "W -3.32 1.93 0.02", "Se -1.80 0.86 1.78", "Se -1.61 0.98 -1.57"], "top_of_the_path": ["Ru -0.93 2.41 0.86", "W 3.42 1.68 -0.11", "Se -3.23 3.75 1.79", "Se -3.26 3.74 -1.49", "W 0.88 2.35 -0.68", "Se 1.49 1.02 1.46", "Se 1.89 0.65 -2.09", "W -1.62 4.96 0.09", "Se 0.08 4.29 1.86", "Se -0.09 4.25 -1.88", "W 1.60 4.98 -0.07", "Se 3.24 3.73 1.50", "Se 3.18 3.71 -1.71", "W -1.70 -1.11 0.09", "Se 0.04 -1.94 1.67", "Se -0.05 -1.94 -1.66", "W 1.65 -0.99 -0.07", "Se 3.29 -1.89 1.64", "Se -3.40 -2.02 1.71", "Se -3.33 -1.90 -1.66", "Se -5.10 0.85 1.79", "Se -4.97 0.93 -1.64", "W -3.45 1.75 0.17", "Se -1.97 0.59 2.00", "Se -1.47 1.05 -1.24"]}, "run_times": ["relaxation with r²SCAN+rVV10 in our DFT code (3 atoms): 8 s on 8 vCPUs (AMD EPYC).", "starting structures, relaxed by the learned potential PET-MAD-S 1.6 (81 atoms): 38 s on 4 vCPUs (AMD EPYC).", "r²SCAN+rVV10 relaxations in our DFT code, with searches for lower electronic states, 9 runs (81 to 82 atoms): 138 to 611 s each on 16 vCPUs (AMD EPYC).", "a search for resting places and paths, by the learned potential PET-MAD-S 1.6 (82 atoms): 1,352 s on 8 vCPUs (AMD EPYC).", "r²SCAN+rVV10 climbing elastic band in our DFT code, with a search for lower electronic states at its top, 2 runs (82 atoms): 558 to 885 s each on 16 vCPUs (AMD EPYC).", "single points in our DFT code, with searches for lower electronic states, by r²SCAN+rVV10, rev-vdW-DF2, RPBE, 4 runs (1 to 82 atoms): 30 to 656 s each on 16 vCPUs (AMD EPYC).", "HSE06+rVV10 single point in our DFT code, started from r²SCAN+rVV10's, with searches for lower electronic states, 3 runs (1 to 82 atoms): 26 to 54 s each on one H200.", "single points in our DFT code, with searches for lower electronic states, by r²SCAN+rVV10 (81 atoms): 208 s on 16 vCPUs (AMD EPYC).", "HSE06+rVV10 single point in our DFT code, started from r²SCAN+rVV10's, with searches for lower electronic states (81 atoms): 42 s on one H100.", "r²SCAN+rVV10 relaxation of the solid metal in our DFT code (2 atoms): 10 s on 8 vCPUs (AMD EPYC)."]}